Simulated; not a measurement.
{"fragment": "Si2", "formula": "Si2", "face": "Al₃Sc(111)", "about": "Part of a survey of atoms and small clusters of C, B, Si and P, some with N or O, which a precursor or co-reactant might leave in the thermal atomic layer deposition of Al3Sc on itself. The slab was cut from the crystal at rev-vdW-DF2's lattice (a = 4.094 Å), and is 7.3 Å thick, with its lowest 50% of atoms held and Al and Sc outermost. In rev-vdW-DF2 it had the lowest surface energy of 9 endings of 5 low-index faces that aren't polar, each in its smallest cell, at chemical potentials midway between those of the film's equilibria with its two neighbouring solids. In rev-vdW-DF2's tests of this slab with Cl, CO and an adatom, a finer k-mesh than the energies' moved an energy of adsorption by up to 0.03 eV (2.3%), a wider cell (where the site was the same) by 0.04 eV (2.8%), and more held layers by 0.11 eV (7.6%), where the percentages are of those energies' mean size.", "method": "Plane-wave PAW DFT. rev-vdW-DF2 made the structures and vibrations, from starts that learned potentials proposed, and r²SCAN+rVV10, optB88-vdW and RPBE are single points on those structures. optB88-vdW is close kin to rev-vdW-DF2, so their agreement shows little, and RPBE has no dispersion, so it binds large fragments too weakly. A star marks what is adsorbed. Each fragment is alone in its cell on a clean face, where a film that grows is crowded and rough. Energies are electronic, with no zero-point energy unless they say so. The slab is Al48Sc16, with its lowest 32 atoms held, in a cell of 1.16 nm² by 22.5 Å, with a dipole correction. Its k-mesh is 2×2 shifted for structures and 3×3 shifted for energies, which are extrapolated from a Gaussian smearing of 0.2 eV. Each energy had a search for lower electronic states. rev-vdW-DF2's also tested for a magnet, and the other methods have spin only where it found one. Free molecules and solids were relaxed in rev-vdW-DF2 too, in cells and meshes of their own, and each method has one cutoff for them and the slab. Atoms count as bonded within 1.22 times the sum of their covalent radii plus 0.1 Å, and hollows of different stacking aren't told apart. Wavenumbers are with the slab held still, so by the reduced mass the stretch of a bond to one of its atoms is too low, by up to about half where that atom is much the lighter.", "search": "The learned potential PET-MAD relaxed 40 starts, which were made by docking it at random sites. It then tried 16 changes to the lowest. Another learned potential relaxed 48 more starts. DFT relaxed 4 of the proposed structures.", "known_errors": ["Against 9 binding energies of H, O and small molecules on Ru, Rh and Ir, derived from measurements, the mean absolute error was 0.33 eV (29% of the mean size) in rev-vdW-DF2, 0.49 (43%) in r²SCAN+rVV10, 0.33 (29%) in optB88-vdW and 0.29 (25%) in RPBE. In rev-vdW-DF2, all of them were too strong. RPBE's error is mostly that of NH₃ and two alkanes, which it binds too weakly or not at all. In rev-vdW-DF2, 7 differences between them of over 0.2 eV (0.61 on average) were 25% off, and 100% had the right sign. So rev-vdW-DF2 missed our pass mark (0.2 eV and 25%, with differences under 50% off and 85% right in sign). Trends between faces are barely tested. No measured case had a halogen, a precursor or a large ligand, or was on Mo or a compound.", "No measured case had B, Si, P, a bare cluster or a C–C scission, and the error in an energy of formation grows with each atom.", "A random 75 early fragments were searched again, about three times as hard and from another seed. In rev-vdW-DF2 that found a state over 0.1 eV lower (3% of a mean formation energy) in 6 of them, by at most 0.8 eV. The larger ones among them had had about 50 to 65 starts on PET-MAD, where later ones have 112."], "formation_energy_eV": {"reaction": "2 SiH4(g) → Si2* + 4 H2(g)", "rev-vdW-DF2": -0.15, "r²SCAN+rVV10": 0.05, "optB88-vdW": 0.0, "RPBE": 0.29, "range": "0.44 eV, 359% of their mean size (0.20 eV without RPBE)", "signs": "differ"}, "formation_energy_per_atom_eV": {"rev-vdW-DF2": -0.08, "r²SCAN+rVV10": 0.02, "optB88-vdW": 0.0, "RPBE": 0.15}, "in_rev-vdW-DF2": {"bonded": "Si to 2 Al and 1 Sc (×2)", "bonds_to_the_slab_Å": {"Si1–Al(s)": [2.51, 2.62], "Si1–Sc(s)": [2.66], "Si2–Al(s)": [2.5, 2.62], "Si2–Sc(s)": [2.66]}, "own_bonds_Å": {"Si1–Si2": 2.38}, "bader_charge_e": -1.89, "bader_charges_e": {"Si1": -0.94, "Si2": -0.96}, "work_function_eV": {"clean": 4.43, "with_it": 4.67}, "d_band_centre_of_the_bonded_atoms_when_clean_eV": 1.95, "largest_move_of_a_slab_atom_Å": 0.27, "wavenumbers_cm-1": "137 158 196 252 255 382", "poses_and_their_eV_above_it_on_the_structures_mesh": [["Si to 2 Al and 1 Sc (×2)", 0.0], ["Si to 3 Al (×2)", 0.2], ["Si to 2 Al and 1 Sc; Si to 3 Al", 0.41]], "structure_Å": "Si1 0.00 0.00 1.81; Si2 -1.18 2.06 1.80; Sc(s) 0.28 -1.79 -0.14; Al(s) 1.76 0.72 0.00; Al(s) -1.29 0.63 -0.25; Sc(s) -2.60 3.21 -0.13; Al(s) 0.31 3.23 0.00"}, "run_times": ["a search for a fragment's poses with the learned potential PET-MAD (66 atoms): 102 s on 16 vCPUs (AMD EPYC).", "relaxations with a learned potential, and not DFT (66 atoms): 3 s on one shared H100.", "rev-vdW-DF2 relaxation of a slab, 5 runs (64 to 66 atoms): 17 to 105 s each on 16 vCPUs (AMD EPYC, Intel Xeon).", "rev-vdW-DF2 single point on a slab, with a search for lower electronic states, 3 runs (64 to 66 atoms): 12 to 133 s each on 16 vCPUs (AMD EPYC).", "r²SCAN+rVV10 single point on a slab, with a search for lower electronic states, 2 runs (64 to 66 atoms): 63 to 69 s each on 16 vCPUs (AMD EPYC).", "optB88-vdW single point on a slab, with a search for lower electronic states, 2 runs (64 to 66 atoms): 29 to 35 s each on 16 vCPUs (AMD EPYC).", "RPBE single point on a slab, with a search for lower electronic states, 2 runs (64 to 66 atoms): 25 to 29 s each on 16 vCPUs (AMD EPYC, Intel Xeon).", "rev-vdW-DF2 force constants of an adsorbate by finite differences in the DFT code (66 atoms): 326 s on 16 vCPUs (Intel Xeon)."]}